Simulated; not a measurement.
{"formula": "ScAlTeO6", "space_group": "P-31c", "property": "point defect", "of": {"defect": "F on O's site"}, "method": {"name": "r²SCAN supercell at one k-point, searched from several starting structures in PBEsol, corrected for its size, and set against HSE06's band edges", "program": "VASP 6.6.1, with our DFT code for the band edges and the permittivity, and pydefect 0.10.1 for the correction"}, "notes": ["Charges from +1 to −1 were calculated, in a supercell of 72 atoms whose images lie 9.9 Å apart. There, at one mean-value k-point, away from Γ, VASP relaxed eleven defect structures with PBEsol, and then, with r²SCAN, the best at each charge that the defect held. A relaxation stops, often at its first step in the second functional, once it is predicted to gain under 4 meV more in the first or 8 meV in the second, and that gain is counted. One that runs out of steps may have up to 50 meV left. The size correction (after Kumagai and Oba) uses a static permittivity of 13.3 to 13.4 by axis.", "The remaining notes are on the crystal's structure and ground state.", "The gap in r²SCAN is typically 20 to 30% too narrow, by our tests."], "caution": "Some of these results are doubtful; see the notes after them.", "values": {"host_band_gap_eV": 5.29, "stable_charges": [1, -1], "further_charges_may_be_stable": true, "transition_levels": [{"charges": "+1/-1", "above_valence_band_eV": 3.6, "below_conduction_band_eV": 1.69}], "formation_energy_with_fermi_level_at_valence_band_top_eV": {"+1": -1.78, "0": 1.91, "-1": 5.42}, "formation_energy_with_fermi_level_in_mid_gap_eV": 0.86, "growth_for_these_energies": {"favours_the_defect": "most", "chemical_potentials_from_elements_at_0_K_eV": {"F": -3.03, "O": -1.26}, "in_equilibrium_with": ["the phases into which the crystal would decompose, in its place", "solid Sc₂TeO₆ from the Materials Project", "solid ScOF from the Materials Project", "solid Sc(TeO₃)F from the Materials Project"]}, "capture_of_a_carrier": {"charge_before": -1, "captures": "hole", "zero_phonon_line_eV": 3.51, "relaxation_energy_eV": 1.19, "mean_phonon_energy_meV": 69, "huang_rhys_factor": 17.2, "classical_barrier_to_nonradiative_capture_eV": 1.13, "emission_peak_if_radiative_eV": 2.32, "emission_width_at_300_K_eV": 0.73}}, "structure": {"cell": {"a": 4.957, "c": 9.149}, "sites": [["Sc", "2b", 0, 0, 0], ["Al", "2c", "1/3", "2/3", 0.25], ["Te", "2d", "2/3", "1/3", 0.25], ["O", "12i", 0.0026, 0.355, 0.1361]], "relaxed_in": "r²SCAN", "starting_structure": "a calculated one from the Alexandria database"}, "ground_state": {"method": "r²SCAN", "program": "our DFT code", "energy_above_hull_meV_per_atom": 24, "magnetic_order": "none"}, "notes_on_the_results": {"notes": ["Aligned by the mean electrostatic potential, HSE06's valence-band top lies 0.84 eV below r²SCAN's, and its conduction-band bottom 0.46 eV above r²SCAN's, whose gap is 3.99 eV with the supercell's settings. These values leave out spin–orbit coupling, which hardly changes the ground state's gap. Unless it is said below, a deep level stays put while those edges move, so its depth changes by that edge's shift.", "The level (+1/−1) takes more than one electron at once, but there the charge 0 lies 0.09 eV higher, so near that a negative U isn't shown.", "At a charge of +1, it has 1 Al at 1.97 Å, 1 Te at 2.11 Å and 1 Sc at 2.31 Å, where O had 1 Al at 1.90 Å, 1 Te at 1.92 Å and 1 Sc at 2.15 Å. At a charge of −1, it has 1 Al at 1.91 Å, 1 Sc at 2.06 Å and 1 Te at 2.49 Å, where O had 1 Al at 1.90 Å, 1 Te at 1.92 Å and 1 Sc at 2.15 Å, and lies 0.6 Å off the site.", "These energies put the crystal 24 meV per atom above its competing phases of other formulas, which is within the functional's error, so it is taken as level with them, which narrows the chemical potentials' range or fixes them.", "At a charge of −1 the defect can capture a hole from the valence-band top, which frees 3.51 eV. The atoms then move, by 2.1 amu^½ Å in mass-weighted distance, and give 1.19 eV to phonons, so the emission peaks at 2.32 eV. Of that relaxation, 0.38 eV is the correction for the cell's size, mostly for the ions' polarisation beyond it. The motion and its forces are only those within the cell. By the forces that set off that motion, the phonons' mean energy is 69 meV, and so the Huang–Rhys factor is 17. That makes the band 0.68 eV wide at half its height in the cold, and 0.73 eV at 300 K. The two states' parabolas cross 1.1 eV up, which is the classical barrier to capture without light. Any error in HSE06's gap passes into these energies. This capture is at the level (0/−1), 3.51 eV above the valence-band top and 1.78 eV below the conduction-band bottom. That isn't among the levels above, since the state at a charge of 0 misses being stable by 0.09 eV where it comes nearest. In that state, with one unpaired electron and 83% of the atoms' spin on one Te and four O, it has 1 Al at 1.92 Å, 1 Sc at 2.14 Å and 1 Te at 2.37 Å, where O had 1 Al at 1.90 Å, 1 Te at 1.92 Å and 1 Sc at 2.15 Å, and lies 0.3 Å off the site. Stiff modes rule the phonons' mean energy, so the Huang–Rhys factor is a lower bound. The hole is taken from its band's edge, though by this method it first traps itself in this crystal, by 0.75 eV, which would lower the zero-phonon line by as much. In our tests in GaN, this method's emission peaks were 0.15 to 0.9 eV too low.", "F₂ and O₂ are taken as no richer than at 1000 K and 1 bar, and all else is at 0 K. With the Fermi level less than 1.78 eV above the valence-band top its energy is below zero, so it would form until it had pushed the Fermi level back.", "Only the nearest neighbours are listed, so longer bonds may be left out. HSE06 often makes so wide a gap too narrow, by a few tenths of an eV or, in the widest, by over 2 eV, so levels may lie further from one edge or both than is given, and one just inside the true gap may be missed. The edges' error also passes into the formation energies of charged states, and of those with a shallow or localised carrier."], "on_the_method": {"known_error": "Twenty donors' levels were 0.15 eV from measured ones on average, but the seven deeper than 0.1 eV were 0.4 off and the worst 1.4; formation energies were 0.5 eV off for Schottky and Frenkel pairs, nearly all in halides, and a like calculation of neutral oxygen vacancies was 0.8 eV off."}}, "run_times": {"this_property": ["Our DFT code, r²SCAN single point (18 atoms, 75 k-points): 7 s on 4 vCPUs (AMD EPYC).", "Our DFT code, HSE06 single point with band energies (18 atoms, 32 k-points, bands at 3 k-points): 35 s on 16 vCPUs (AMD EPYC).", "Our DFT code, r²SCAN single point with band energies (18 atoms, 144 k-points, bands at 4 k-points): 12 s on 4 vCPUs (AMD EPYC).", "Our DFT code, r²SCAN DFPT Γ-point phonons, permittivity and Born charges with their ground state (18 atoms, 75 k-points, further k-points of its own for the field's response): 35 s on 16 vCPUs (AMD EPYC).", "pydefect, finite-size charge corrections, 11 runs: 2 to 3 s each on 4 vCPUs (AMD EPYC), summing to 24 s.", "Its runs, timed or not, include those on the perfect crystal, and any on an element, but not those behind its hull of competing phases."]}}